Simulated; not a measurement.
{"formula": "Mn3FeP2", "space_group": "Pmc2_1", "property": "orbital make-up of the electronic states", "method": {"name": "r²SCAN, with Löwdin's projections of the states", "program": "our DFT code", "known_error": "In our tests on 61 crystals, our DFT code and VASP agreed within 0.05 eV on a centre and 1 point on a share nine times in ten, but another choice of orbitals often changes a share by 10 to 60% of itself, and typically moves a centre by 0.1 eV, or by 0.3 for an early metal's d and 0.7 for a metal's p."}, "notes": ["Our DFT code projects the states on free atoms' orbitals, made orthogonal by Löwdin's method, and our own script averages over energy, so counts and shares are approximate.", "A shell's centre is the mean energy of the middle 80% of its filled states, over all its element's atoms, and its marks are the means around their 10% and 90% points. Its count includes its share of the bonds, so a formally empty shell has one too.", "Energies are from the Fermi level, and states are counted down to −12 eV, or −17 for P 3p. A shell may have gaps between its marks, so its centre is a mean and needn't be a level. Weight in a distant band can pull a mark far out, and the centre too.", "Densities of states are of both spins, and are converged to about 5%, except beside narrow peaks and in dips. Those at the Fermi level are averaged over about 0.1 eV, so beside a steep edge they take in its tail.", "The rest of the states lies in shells that aren't named, such as most elements' outer s, or in no orbital, as between the atoms. Most metals' empty p shells aren't projected on, so their neighbours' counts and shares take in part of that weight.", "The remaining notes are on the crystal's structure and ground state.", "r²SCAN puts the magnetic metals Cr, Fe and Co too low in energy beside many of their compounds, so one that has been made can seem unstable, most of all where that element is among its competing phases.", "r²SCAN can give a metal moments that are too large, or that the real one lacks, and can choose the wrong order.", "r²SCAN's large moments on Mn made several metals' volumes over 5% too large in our tests."], "structure": {"cell": {"a": 3.406, "b": 7.067, "c": 6.045}, "sites": [["Mn", "2a", 0, 0.0893, 0], ["Mn", "2a", 0, 0.3067, 0.4073], ["Mn", "2b", 0.5, 0.4189, 0.076], ["Fe", "2b", 0.5, 0.1868, 0.6858], ["P", "2a", 0, 0.3889, 0.7837], ["P", "2b", 0.5, 0.1177, 0.2953]], "relaxed_in": "r²SCAN", "starting_structure": "a guess, made by putting other elements into another crystal's structure, and relaxing or resizing it with learned potentials"}, "values": {"filled_shells": {"Mn 3d": {"electrons_per_atom": 5.8, "centre_eV": -2.82, "lower_mark_eV": -5.3, "upper_mark_eV": -1.0}, "Fe 3d": {"electrons_per_atom": 6.9, "centre_eV": -2.75, "lower_mark_eV": -5.3, "upper_mark_eV": -1.0}, "P 3p": {"electrons_per_atom": 3.9, "centre_eV": -5.54, "lower_mark_eV": -7.5, "upper_mark_eV": -2.5}}, "states_at_the_fermi_level_per_eV_per_atom": 0.4, "mean_states_per_eV_per_atom_in_ranges_from_the_fermi_level": {"−1.5 to 0 eV": 0.59, "−0.3 to 0 eV": 0.39, "0 to 0.3 eV": 0.52, "0 to 1.5 eV": 0.75}, "shares_at_the_fermi_level_percent": {"Mn 3d": 61, "Fe 3d": 19, "P 3p": 12, "the rest": 8}, "states_at_the_fermi_level_per_eV_per_atom_of_its_element": {"Mn 3d": 0.48, "Fe 3d": 0.46, "P 3p": 0.14}}, "ground_state": {"method": "r²SCAN", "program": "our DFT code", "energy_above_hull_meV_per_atom": 24, "magnetic_order": "antiferromagnetic"}, "notes_on_the_results": {"notes": ["Within 1.5 eV of the Fermi level the density of states, per eV and atom and averaged over about 0.1 eV, is highest (0.98) at −1.40 eV. Within 1.5 eV of the Fermi level it is lowest (0.36) at −0.10 eV."]}, "run_times": {"this_property": ["Our DFT code, r²SCAN single point with density of states (24 atoms, 180 k-points, 1,045-point k-mesh for the density of states, spin-polarised): 2.9 min on 16 vCPUs (AMD EPYC)."]}}